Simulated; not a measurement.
{"material": "I4₁md NbAs(001) on Pbcn W₂C(111)", "family": "joints between two conductors", "design": {"substrate": "W2C", "film": "NbAs", "fit": 1}, "method": "One abrupt interface between two stoichiometric slabs in vacuum, at 0 K, with the film strained to the substrate. Indices are on the axes of each space group's standard setting. Each crystal was relaxed beforehand in r²SCAN+rVV10 in VASP. The learned potential PET-MAD ranked its faces and endings, and with D3 chose the arrangement, and but for magnetic metals and some other magnets set the film's thinning and inner displacements and each slab's far face, which DFT holds as they are. On earlier builds of our DFT code (PAW, 480 eV, dipole correction), r²SCAN+rVV10 first relaxed up to 6 Å on each side of the interface, and the same atoms of each slab alone, for up to three pairs of endings. The reported pair is the one that then had the highest work of separation less the cost of its two cuts, which is the potential's less what the bare slabs gain in DFT. The (001) of NbAs is cut with its metal outermost. Wherever its bare slab's outer plane isn't yet wholly of As, the method starts that slab again with its outer bilayer slid and turned over, so that each Nb lies over an atom of As in the next bilayer, and each As over one of Nb. The film is then joined to the substrate again. PET-MAD, with D3, tries 48 placings of the two relaxed slabs as rigid bodies, and r²SCAN+rVV10 relaxes the best. That cell ends 0.05 J/m² below the first, so it's reported, and its positions from the learned potential are that placing's. In the reported joined cell, NbAs's outer plane is wholly of As. The other bare slab is the search's own, and may not be its lowest.", "check_against_measurements": {"summary": "The works were compared with published values for 30 pairs. The 6 pairs of solid elements, whose values rest on estimated surface energies, were 0.27 J/m² off (root mean square), but the 24 of a metal on a carbide, nitride or boride, mostly measured as liquid drops and then raised by 28% (the median by which the solid metals' calculated surface energies exceed their liquids' measured surface tensions), were 1.3 J/m² too high on average, and their differences hardly beat predicting none (1.15 against 1.26 J/m²). The work functions of 41 faces, nearly all of elements, were 0.31 eV off, and 0.11 eV too low on average. Works between other compounds, and the distance, are unchecked. About a fifth of the library was added after this comparison: most of its magnets, ordered alloys and semimetals, every crystal of over 24 atoms, and those with Pr, Nd or a noble gas.", "properties": {"work of separation": {"bar": "missed, with an error in a change of 1.18 J/m², against a bar of 0.45 and 1.44 for predicting no change", "least_change_taken_as_resolved": "1.45 J/m²"}, "contact potential": {"bar": "missed, with an error in a change of 0.41 eV, against a bar of 0.30 and 0.82 for predicting no change", "least_change_taken_as_resolved": "0.45 eV"}}}, "warnings": ["Nothing tests how far the two crystals would react in time, or whether this interface could be grown. Other faces, endings or oxygen contents can give very different values."], "caution": "Some of these results are doubtful; see the notes after them.", "substrate": {"formula": "W2C", "space_group": "Pbcn", "lattice_lengths_A": [4.705, 6.063, 5.194], "face": "(111)", "cells_in_the_ending": 1, "outer_planes_before_relaxing": "W₂, W₂ at 0.9 Å, WC₂ at 1.3 Å, WC₂ at 1.9 Å", "on_the_relaxed_bare_face": "each element's outermost atom lies at a depth of 0.0 Å for W and 0.8 Å for C", "bare_work_function_eV": 4.44}, "film": {"formula": "NbAs", "space_group": "I4_1md", "lattice_lengths_A": [3.454, 3.454, 11.718], "face": "(001)", "cells_in_the_ending": 1, "outer_planes_before_relaxing": "Nb, As at 1.0 Å, Nb at 2.9 Å", "on_the_relaxed_bare_face": "each element's outermost atom lies at a depth of 0.0 Å for As and 1.0 Å for Nb", "note": "The lattice lengths are the unstrained crystal's, and the bare levels the strained film's.", "bare_work_function_eV": 4.5}, "fit": "4 cells of NbAs(001) on 1 of W₂C(111), with [100] along [10-1], in 49.0 Å² and 80 atoms; the film is strained by +3.9% and −1.1% in the plane and −1.1% along its normal", "values": {"work_of_separation_J_per_m2": 3.04, "shortest_distance_across_A": null, "contact_potential_eV": 0.06}, "standard_errors": {}, "definitions": {"work_of_separation_J_per_m2": "The energy to part the interface into two relaxed slabs, with the film still strained.", "shortest_distance_across_A": "The shortest distance between an atom of the substrate and one of the film.", "contact_potential_eV": "The film's work function less the substrate's, on the bare faces that join."}, "search": ["the learned potential PET-MAD, with D3's dispersion, relaxed 30 placings of 3 pairs of endings, and has a work of separation of 4.92 J/m² for the first joined cell, against its own bare slabs", "W₂C ends, before relaxing and in one cell of its face, in W₂, W₂ at 0.9 Å, WC₂ at 1.3 Å, WC₂ at 1.9 Å", "NbAs ends, before relaxing and in one cell of its face, in Nb, As at 1.0 Å, Nb at 2.9 Å"], "other_endings": ["ranked 0.04 J/m² behind, before the first pair was started again, was the pair with W₂C ending in W, W₂ at 0.7 Å, WC₂ at 1.1 Å, WC₂ at 1.7 Å (the cut goes through a plane of W₂, and leaves it partly filled, with W)", "ranked 0.42 J/m² behind, before the first pair was started again, was the pair with W₂C ending in W₂, WC₂ at 0.5 Å, WC₂ at 1.2 Å, W₂ at 1.6 Å", "only the first pair of endings was started again, so the others' values aren't given", "another pair of endings tied with the first, in that ranking or in the potential's alone"], "bonding": null, "structure": {"cell_A": [[7.008, 0.0, 0.0], [-3.158, 6.994, 0.0], [0.0, 0.0, 35.84]], "symbols": "W W C C W W C C W W W W W W C C W W C C W W W W W W C C W W C C W W W W W W C C W W C C W W W W As Nb As Nb As Nb As Nb As Nb As Nb As Nb As Nb As Nb As Nb As Nb As Nb As Nb As Nb As Nb As Nb", "substrate_atoms": 48, "positions_from_the_learned_potential_A": [[1.75, 3.14, 6.87], [4.01, 1.18, 7.07], [0.43, 4.69, 6.94], [1.95, 1.04, 6.8], [-0.05, 0.94, 7.45], [-0.97, 6.05, 7.6], [5.49, 2.45, 7.62], [3.95, 5.86, 7.6], [1.88, 5.85, 7.96], [4.03, 3.86, 8.19], [-0.13, 3.54, 8.7], [2.16, 1.66, 9.01], [5.04, 1.38, 9.57], [4.08, 6.45, 9.8], [3.6, 2.84, 10.0], [2.0, 6.29, 10.0], [-0.09, 6.16, 10.2], [2.17, 4.26, 10.57], [1.66, 0.64, 10.8], [0.09, 4.14, 10.76], [5.01, 4.03, 11.0], [0.2, 2.1, 11.25], [3.11, 1.78, 11.79], [2.12, 6.92, 12.03], [-1.99, 6.61, 12.56], [0.21, 4.67, 12.79], [-0.27, 1.07, 13.04], [-1.88, 4.54, 13.02], [3.04, 4.41, 13.19], [5.33, 2.53, 13.62], [1.63, 5.89, 13.78], [3.23, 2.4, 13.83], [1.13, 2.25, 14.09], [3.32, 0.32, 14.28], [3.08, 6.99, 14.82], [-1.77, 5.15, 15.03], [1.15, 4.84, 15.56], [3.42, 2.88, 15.87], [-0.32, 6.3, 16.04], [1.33, 2.79, 16.19], [-0.81, 2.63, 16.29], [1.38, 0.74, 16.54], [4.76, 3.99, 17.05], [6.38, 0.67, 17.08], [4.35, 0.51, 16.85], [3.36, 5.53, 17.13], [-0.74, 5.18, 17.63], [1.47, 3.9, 17.92], [-2.45, 5.63, 29.04], [2.72, 3.88, 28.12], [4.47, 3.88, 26.14], [2.8, 5.63, 25.18], [2.72, 3.88, 23.26], [-2.45, 5.63, 22.33], [0.88, 2.13, 19.55], [2.72, 3.88, 20.54], [1.05, 5.63, 29.04], [-0.78, 3.88, 28.12], [0.97, 3.88, 26.14], [-0.7, 5.63, 25.18], [-0.79, 3.88, 23.26], [1.05, 5.63, 22.33], [-2.45, 5.63, 19.55], [-0.79, 3.88, 20.54], [0.88, 2.13, 29.04], [6.05, 0.38, 28.12], [0.79, 0.38, 26.14], [-0.87, 2.13, 25.18], [6.05, 0.38, 23.26], [0.88, 2.13, 22.33], [1.05, 5.63, 19.56], [6.05, 0.39, 20.54], [4.38, 2.13, 29.04], [2.55, 0.38, 28.12], [4.3, 0.38, 26.14], [2.63, 2.13, 25.18], [2.54, 0.38, 23.26], [4.38, 2.13, 22.33], [4.38, 2.13, 19.56], [2.54, 0.39, 20.54]], "relaxed_positions_A": [[1.75, 3.14, 6.87], [4.01, 1.18, 7.07], [0.43, 4.69, 6.94], [1.95, 1.04, 6.8], [-0.05, 0.94, 7.45], [-0.97, 6.05, 7.6], [5.49, 2.45, 7.62], [3.95, 5.86, 7.6], [1.88, 5.85, 7.96], [4.03, 3.86, 8.19], [-0.13, 3.54, 8.7], [2.16, 1.66, 9.01], [5.04, 1.38, 9.57], [4.08, 6.45, 9.8], [3.6, 2.84, 10.0], [2.0, 6.29, 10.0], [-0.09, 6.16, 10.2], [2.17, 4.26, 10.57], [1.66, 0.64, 10.8], [0.09, 4.14, 10.76], [5.01, 4.03, 11.0], [0.2, 2.1, 11.25], [3.11, 1.78, 11.79], [2.12, 6.92, 12.03], [-1.98, 6.61, 12.56], [0.22, 4.69, 12.8], [-0.3, 1.05, 13.03], [-1.85, 4.55, 13.04], [3.07, 4.44, 13.22], [5.32, 2.53, 13.6], [1.63, 5.93, 13.79], [3.22, 2.42, 13.82], [1.12, 2.24, 14.02], [3.32, 0.36, 14.32], [3.11, 6.99, 14.84], [-1.75, 5.2, 15.06], [1.16, 4.89, 15.53], [3.39, 2.95, 15.84], [-0.27, 6.36, 16.11], [1.26, 2.82, 15.99], [-0.85, 2.61, 16.2], [1.39, 0.81, 16.56], [4.79, 4.06, 16.85], [6.38, 0.66, 16.94], [4.33, 0.52, 17.16], [3.34, 5.52, 17.33], [-0.73, 5.16, 17.72], [1.37, 3.55, 17.89], [-2.33, 5.41, 28.92], [2.84, 3.66, 28.0], [4.59, 3.67, 26.01], [2.92, 5.42, 25.05], [2.86, 3.67, 23.12], [-2.31, 5.44, 22.25], [0.96, 1.73, 19.44], [2.79, 3.59, 20.39], [1.17, 5.41, 28.92], [-0.66, 3.66, 28.0], [1.09, 3.67, 26.01], [-0.58, 5.42, 25.05], [-0.66, 3.66, 23.12], [1.17, 5.42, 22.18], [-2.38, 5.39, 19.6], [-0.67, 3.55, 20.37], [1.0, 1.91, 28.92], [6.17, 0.17, 28.0], [0.91, 0.17, 26.01], [-0.75, 1.92, 25.05], [6.16, 0.17, 23.12], [1.02, 1.92, 22.21], [1.3, 5.55, 19.33], [6.14, 0.19, 20.41], [4.5, 1.91, 28.92], [2.67, 0.17, 28.0], [4.42, 0.17, 26.01], [2.75, 1.92, 25.05], [2.68, 0.17, 23.11], [4.52, 1.92, 22.18], [4.46, 1.97, 19.3], [2.7, 0.13, 20.31]], "largest_force_eV_per_A": 0.068}, "notes_on_the_results": {"warnings": ["The joined cell has rearranged, moving an atom of Nb in NbAs by 2.1 Å, and another search could end elsewhere.", "Alone, the slab of NbAs has rearranged, moving an atom of Nb by 2.1 Å, much as in the joined cell. Its bare levels are that slab's, and the work is measured against it.", "The new slab is one more start, and not a search of the face's reconstructions, and the second joined cell is one more placing. A lower joined cell would have a higher work, and could have another line-up and dipole. The comparison with measurements had each search's own bare slabs and joined cell, so it doesn't test a work that is found this way.", "The pairs of endings were ranked before this one was started again, and another could come first if it were too. The standard errors don't allow for that, or for a tie between endings.", "The two joined cells are within 0.15 J/m² of each other, so either may form."], "why_null": "Values of shortest_distance_across_A and bonding that aren't known to be sound are left out."}, "run_times": ["structure search with the learned potential PET-MAD and D3 (80 atoms): 165 s on 16 vCPUs (AMD EPYC).", "r²SCAN+rVV10 relaxation of a slab in our DFT code, 7 runs (32 to 80 atoms): 53 to 225 s each on 16 vCPUs (AMD EPYC, Intel Xeon).", "r²SCAN+rVV10 single point of a slab in our DFT code, 7 runs (32 to 80 atoms): 58 to 305 s each on 16 vCPUs (Intel Xeon).", "r²SCAN+rVV10 single point of a slab in our DFT code, 2 runs (80 atoms): 106 to 347 s each on 16 vCPUs (AMD EPYC, Intel Xeon).", "r²SCAN+rVV10 single point of a slab in our DFT code, 3 runs (32 to 48 atoms): 48 to 60 s each on 8 vCPUs (AMD EPYC).", "r²SCAN+rVV10 relaxation of a slab in our DFT code (32 atoms): 44 s on 8 vCPUs (AMD EPYC).", "search of a film's placings with the learned potential PET-MAD and D3 (80 atoms): 47 s on 16 vCPUs (Intel Xeon).", "r²SCAN+rVV10 relaxation of a slab in our DFT code (80 atoms): 128 s on 16 vCPUs (AMD EPYC)."]}